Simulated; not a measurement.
{"formula": "Pd8Al", "space_group": "I4/mmm", "property": "electric field gradients and quadrupole couplings", "method": {"name": "r²SCAN", "program": "our DFT code", "known_error": "In our tests on 74 crystals, 83 quadrupole couplings of various elements lay typically 10% from the measured ones, and within 25% four times in five, though small ones can be far off."}, "notes": ["The gradients are for atoms at rest. Vzz is the tensor's principal value of largest size. A coupling is the size of eQVzz/h, for the isotope's tabulated quadrupole moment Q (Stone, IAEA, INDC(NDS)-0833, 2021). A site's number counts its element's sites in the structure's order."], "caution": "Some of these results are doubtful; see the notes after them.", "values": {"sites": {"Pd1": {"Vzz_1e21_V_per_m2": 1.35, "asymmetry": 0.85, "isotope": "105Pd", "quadrupole_coupling_size_MHz": 21.6, "highest_NQR_line_MHz": 5.85}, "Pd2": {"Vzz_1e21_V_per_m2": null}, "Al": {"Vzz_1e21_V_per_m2": 0.02}}}, "structure": {"cell": {"a": 8.271, "c": 3.871}, "sites": [["Pd", "8h", 0.3367, 0.3367, 0], ["Pd", "8i", 0.3298, 0, 0], ["Al", "2a", 0, 0, 0]], "relaxed_in": "r²SCAN", "starting_structure": "a calculated one from the Alexandria database"}, "ground_state": {"method": "r²SCAN", "program": "our DFT code", "energy_above_hull_meV_per_atom": 7, "magnetic_order": "none"}, "notes_on_the_results": {"notes": ["In 10²¹ V/m², Vzz comes out as −0.08 (asymmetry 0.19) at Pd2. That isn't given as a value, since it changes much with the k-points.", "By Löwdin's projections, Al's p orbital along the axis of Vzz holds 0.68 electrons, and the two across it 0.71 each on average. These counts move charge from anions to cations, so they compare only between sites with like neighbours, and to about 0.03 electron. In our tests an imbalance of under 0.2 electron followed the gradient poorly.", "The gradient at Pd1 is what is left of large parts that cancel. In our repeats of gradients over 0.3 × 10²¹ V/m² that passed our other checks, our DFT code's and VASP's sizes differed by over a quarter at 3 of 36 sites of Pd and 12 of 55 of Pt.", "At Pd1, a coarser mesh of k-points may change the gradient by up to a quarter, or by 0.04 × 10²¹ V/m² where it is small.", "At Al the asymmetry comes out as 0.00, with Vzz along c, and 27Al's coupling and highest NQR line as 0.054 and 0.016 MHz. Only Vzz is given as a value, and it shows only that the gradient is near zero, since in a metal so small a one may be mostly the k-mesh's noise.", "Where the asymmetry is near 1, Vzz's sign and axis say little."]}, "run_times": {"this_property": ["Our DFT code, r²SCAN single point with electric field gradients (9 atoms, 3,000 k-points): 15 s on 16 vCPUs (AMD EPYC).", "Our DFT code, r²SCAN single point with electric field gradients (9 atoms, 1,440 k-points): 19 s on 4 vCPUs (AMD EPYC).", "Our DFT code, r²SCAN single point (9 atoms, 648 k-points): 26 s on 4 vCPUs (AMD EPYC).", "Together these used 7.0 vCPU-minutes."]}}